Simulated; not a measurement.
{"formula": "ZnHfO3", "space_group": "R-3c", "property": "Seebeck coefficient against doping and temperature", "of": {"carriers": "electrons"}, "method": {"name": "Boltzmann equation at a constant relaxation time, on r²SCAN's bands with spin–orbit coupling", "program": "The DFT code and BoltzTraP2 26.3.1", "known_error": "In our only tests with gaps over 1 eV in r²SCAN, on three oxides and TiCoSb, whose gaps reach 2.2 eV, it fell short of all 14 measured coefficients, typically by a third."}, "notes": ["BoltzTraP2 interpolated the bands from 104 k-points that symmetry leaves distinct, and misses further points near the edges by about 2 meV.", "Each mass is that of one parabolic band with as many electrons and the same conductivity or Seebeck coefficient.", "The values without an axis are for grains of all orientations side by side.", "While one sign of carrier conducts, the coefficient depends on how the relaxation time changes with energy, and not on its length. The second set of values has scattering in proportion to the density of states, which in doped crystals missed measurements by more, nearly always falling short, and sometimes had the wrong sign.", "The highest power factor is sought among the dopings of 10¹⁷ to 10²¹ per cm³ that give the coefficient the carriers' own sign, and leave the Fermi level within 0.5 eV of the gap.", "Doping only moves the Fermi level in the static crystal's bands, which is crude at 10²¹ per cm³. Phonon drag and polarons are left out, and whether the crystal can be so doped or so heated isn't calculated.", "The remaining notes are on the crystal's structure and ground state.", "The gap in r²SCAN is typically 20 to 30% too narrow, by our tests."], "caution": "Some of these results are doubtful; see the notes after them.", "structure": {"cell": {"a": 5.321, "c": 14.444}, "sites": [["Zn", "6a", 0, 0, 0.25], ["Hf", "6b", 0, 0, 0], ["O", "18e", 0.3599, 0, 0.25]], "relaxed_in": "r²SCAN", "starting_structure": "a calculated one from the Open Quantum Materials Database"}, "values": {"net_doping_per_cm3": [1e+18, 1e+19, 1e+20, 1e+21], "seebeck_coefficient_microvolt_per_K": {"300 K": [-380, -192, -59, null], "600 K": [-471, -277, -110, null], "900 K": [-526, -330, -150, null]}, "seebeck_coefficient_with_scattering_by_density_of_states_microvolt_per_K": {"300 K": [-329, -148, -34, null], "600 K": [-419, -226, -70, null], "900 K": [-471, -276, -102, null]}, "seebeck_coefficient_by_axis_microvolt_per_K": {"a": {"300 K": [-380, -192, -59, null], "600 K": [-471, -277, -110, null], "900 K": [-526, -330, -150, null]}, "c": {"300 K": [-380, -191, -58, null], "600 K": [-471, -276, -110, null], "900 K": [-526, -330, -152, null]}}, "conductivity_over_relaxation_time_1e18_per_ohm_m_s": {"300 K": [0.067, 0.67, 6.1, null], "600 K": [0.064, 0.64, 5.9, null], "900 K": [0.061, 0.61, 5.7, null]}, "conductivity_over_relaxation_time_by_axis_1e18_per_ohm_m_s": {"a": {"300 K": [0.077, 0.76, 7.0, null], "600 K": [0.073, 0.72, 6.8, null], "900 K": [0.069, 0.69, 6.5, null]}, "c": {"300 K": [0.049, 0.48, 4.4, null], "600 K": [0.046, 0.46, 4.3, null], "900 K": [0.044, 0.44, 4.1, null]}}, "fermi_level_above_the_conduction_band_bottom_eV": {"300 K": [-0.05, 0.02, 0.18, null], "600 K": [-0.15, -0.03, 0.16, null], "900 K": [-0.28, -0.1, 0.14, null]}, "conductivity_mass_in_electron_masses": {"300 K": [0.42, 0.42, 0.46, null], "600 K": [0.44, 0.44, 0.47, null], "900 K": [0.46, 0.46, 0.49, null]}, "seebeck_mass_in_electron_masses": {"300 K": [0.41, 0.41, 0.43, null], "600 K": [0.42, 0.42, 0.43, null], "900 K": [0.43, 0.43, 0.44, null]}, "highest_power_factor_over_relaxation_time_1e10_W_per_m_K2_s": {"300 K": 2.7, "600 K": 7.3, "900 K": 13}, "doping_at_that_power_factor_per_cm3": {"300 K": 2e+19, "600 K": 7e+19, "900 K": 1e+20}, "seebeck_coefficient_at_that_power_factor_microvolt_per_K": {"300 K": -130, "600 K": -135, "900 K": -138}, "gap_of_these_bands_eV": 4.11}, "ground_state": {"method": "r²SCAN", "program": "dft", "energy_above_hull_meV_per_atom": 79, "magnetic_order": "none"}, "notes_on_the_results": {"notes": ["The bands have a gap of 4.11 eV, against a gap of 4.12 eV without spin–orbit coupling.", "Within 0.3 eV of their bottom, the conduction bands have minima at Γ (one valley).", "A null Seebeck coefficient at one doping is where the Fermi level would lie over 0.5 eV beyond the gap, which wasn't calculated."]}, "run_times": {"this_property": ["r²SCAN+SOC single point with band energies, 3 runs (10 atoms, 108 k-points): from 14 s (bands at 44 k-points) to 37 s (bands at 67 k-points) on 4 vCPUs, summing to 66 s.", "BoltzTraP2, band interpolation and Boltzmann transport (10 atoms, 8 bands, 104 irreducible k-points): 8 s on 4 vCPUs (AMD EPYC).", "BoltzTraP2, band interpolation and search for valleys (10 atoms, 8 bands, 104 irreducible k-points): 5 s on 4 vCPUs (AMD EPYC).", "Together these used 5.3 vCPU-minutes."]}}